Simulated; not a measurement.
{"formula": "BaY2Si2O7F2", "space_group": "P-1", "property": "electric field gradients and quadrupole couplings", "method": {"name": "r²SCAN", "program": "dft", "known_error": "In our tests on 74 crystals, 83 quadrupole couplings of various elements lay typically 10% from the measured ones, and within 25% four times in five, though small ones can be far off."}, "notes": ["The gradients are for atoms at rest. Vzz is the tensor's principal value of largest size. A coupling is the size of eQVzz/h, for the isotope's tabulated quadrupole moment Q (Stone, IAEA, INDC(NDS)-0833, 2021). A site's number counts its element's sites in the structure's order.", "The remaining notes are on the crystal's structure and ground state.", "The gap in r²SCAN is typically 20 to 30% too narrow, by our tests."], "caution": "Some of these results are doubtful; see the notes after them.", "structure": {"cell": {"a": 5.168, "b": 6.842, "c": 11.744, "alpha": 92.96, "beta": 102.14, "gamma": 111.48}, "sites": [["Ba", "2i", 0.094, 0.3803, 0.2497], ["Y", "2i", 0.1729, 0.2017, 0.624], ["Y", "2i", 0.3166, 0.1948, 0.9559], ["Si", "2i", 0.2722, 0.9321, 0.218], ["Si", "2i", 0.372, 0.7516, 0.5656], ["O", "2i", 0.0215, 0.2737, 0.7909], ["O", "2i", 0.1272, 0.8534, 0.5558], ["O", "2i", 0.1722, 0.0587, 0.1168], ["O", "2i", 0.2942, 0.554, 0.6399], ["O", "2i", 0.3171, 0.0689, 0.3476], ["O", "2i", 0.4253, 0.7027, 0.4395], ["O", "2i", 0.448, 0.1183, 0.7846], ["F", "2i", 0.2862, 0.8261, 0.9457], ["F", "2i", 0.346, 0.4817, 0.0705]], "relaxed_in": "r²SCAN", "starting_structure": "a measured one from the Crystallography Open Database"}, "values": {"sites": {"Ba": {"Vzz_1e21_V_per_m2": -12.1, "asymmetry": 0.88, "isotope": "137Ba", "quadrupole_coupling_size_MHz": 69.2, "highest_NQR_line_MHz": 38.8}, "Y1": {"Vzz_1e21_V_per_m2": 4.58, "asymmetry": 0.2}, "Y2": {"Vzz_1e21_V_per_m2": -4.76, "asymmetry": 0.55}, "Si1": {"Vzz_1e21_V_per_m2": 2.79, "asymmetry": 0.94}, "Si2": {"Vzz_1e21_V_per_m2": 3.65, "asymmetry": 0.6}, "O1": {"Vzz_1e21_V_per_m2": 3.37, "asymmetry": 0.38, "Vzz_axis": "at 14° to its shortest bond (to Si)", "isotope": "17O", "quadrupole_coupling_size_MHz": 2.08, "highest_NQR_line_MHz": 0.609}, "O2": {"Vzz_1e21_V_per_m2": 4.88, "asymmetry": 0.17, "Vzz_axis": "towards a neighbouring Si", "isotope": "17O", "quadrupole_coupling_size_MHz": 3.02, "highest_NQR_line_MHz": 0.902}, "O3": {"Vzz_1e21_V_per_m2": 3.85, "asymmetry": 0.32, "Vzz_axis": "towards a neighbouring Si", "isotope": "17O", "quadrupole_coupling_size_MHz": 2.38, "highest_NQR_line_MHz": 0.701}, "O4": {"Vzz_1e21_V_per_m2": 4.36, "asymmetry": 0.29, "Vzz_axis": "towards a neighbouring Si", "isotope": "17O", "quadrupole_coupling_size_MHz": 2.7, "highest_NQR_line_MHz": 0.797}, "O5": {"Vzz_1e21_V_per_m2": 6.83, "asymmetry": 0.8, "Vzz_axis": "at 28° to its shortest bond (to Si)", "isotope": "17O", "quadrupole_coupling_size_MHz": 4.23, "highest_NQR_line_MHz": 1.16}, "O6": {"Vzz_1e21_V_per_m2": 5.0, "asymmetry": 0.58, "Vzz_axis": "towards a neighbouring Si", "isotope": "17O", "quadrupole_coupling_size_MHz": 3.1, "highest_NQR_line_MHz": 0.878}, "O7": {"Vzz_1e21_V_per_m2": 4.34, "asymmetry": 0.12, "Vzz_axis": "towards a neighbouring Si", "isotope": "17O", "quadrupole_coupling_size_MHz": 2.68, "highest_NQR_line_MHz": 0.803}, "F1": {"Vzz_1e21_V_per_m2": -2.71, "asymmetry": 0.77}, "F2": {"Vzz_1e21_V_per_m2": 2.52, "asymmetry": 0.32}}}, "ground_state": {"method": "r²SCAN", "program": "dft", "energy_above_hull_meV_per_atom": 0, "magnetic_order": "none"}, "notes_on_the_results": {"notes": ["By Löwdin's projections, O2's p orbital along the axis of Vzz holds 1.63 electrons, and the two across it 1.75 each on average; O5's p orbital along the axis of Vzz holds 1.60 electrons, and the two across it 1.78 each on average; O6's p orbital along the axis of Vzz holds 1.62 electrons, and the two across it 1.75 each on average. These counts move charge from anions to cations, so they compare only between sites with like neighbours, and to about 0.03 electron. In our tests an imbalance of under 0.2 electron followed the gradient poorly.", "Where the asymmetry is near 1, Vzz's sign and axis say little."]}, "run_times": {"this_property": ["r²SCAN single point with electric field gradients (28 atoms, 126 k-points): 16 s on 16 vCPUs (AMD EPYC).", "r²SCAN single point (28 atoms, 126 k-points): 26 s on 16 vCPUs (AMD EPYC).", "Together these used 11 vCPU-minutes."]}}